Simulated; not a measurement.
{"fragment": "Ru(chd)(CO)3", "formula": "RuC9H8O3", "covered_by": "CO*, 6 in the cell, or 3.8 a nm²", "abbreviations": {"chd": "1,3-cyclohexadiene, C6H8"}, "face": "Ru(0001)", "about": "Part of a network of reactions for the thermal atomic layer deposition of Ru on itself. The slab was cut from the crystal at rev-vdW-DF2's lattice (a = 2.711, c = 4.276 Å), and is 6.4 Å thick, with its lowest 50% of atoms held. In rev-vdW-DF2's tests of this slab with Cl, CO and an adatom, a finer k-mesh than the energies' moved an energy of adsorption by up to 0.01 eV (0.5%), a wider cell (where the site was the same) by 0.01 eV (0.6%), and more held layers by 0.07 eV (3.3%), where the percentages are of those energies' mean size.", "method": "Plane-wave PAW DFT in our DFT code. rev-vdW-DF2 made the structures and vibrations, from starts that learned potentials proposed, and r²SCAN+rVV10, optB88-vdW and RPBE are single points on those structures. optB88-vdW is close kin to rev-vdW-DF2, so their agreement shows little. RPBE has no dispersion, so it binds large fragments too weakly, to the slab and to each other. A star marks what is adsorbed. Energies are electronic, with no zero-point energy unless they say so. PET-MAD ran with D3 dispersion. The slab is Ru100, with its lowest 50 atoms held, in a cell of 1.59 nm² by 25 Å, with a dipole correction. Its k-mesh is 2×2 shifted for structures and 3×3 shifted for energies, which are extrapolated from a Gaussian smearing of 0.2 eV. Each energy had a search for lower electronic states. rev-vdW-DF2's also tested for a magnet, and the other methods have spin only where it found one. In a bond or a structure the slab's atoms are marked (s) and the layer's (l), and z is from the slab's highest atom under the layer alone. Atoms count as bonded within 1.22 times the sum of their covalent radii plus 0.1 Å, and hollows of different stacking aren't told apart. Wavenumbers are with the slab held still, so by the reduced mass the stretch of a bond to one of its atoms is too low, by up to about half where that atom is much the lighter. The layer is held still too, so the stretch of a heavy atom's bond to one of its light atoms can be several times too low. The layer's copies are spectators, and whatever the equation names is added to them. Every structure has that same count, which stay whole on the slab but are arranged anew, and its energy is taken against the layer alone, as its own search arranged it, which needn't be the lowest way. What is added can squeeze the spectators into the rest of a small cell, which can cost more than on a wide face at this coverage. Only a metal atom that is added, bare or in a complex, may bond to spectators, and not if one of its ligands is their like. Any other bond to one counts as another species, and so as another step. Whether such a layer would form, or last at a process's temperature, isn't tested here.", "the_layer_alone_in_rev-vdW-DF2": {"copies_by_their_bonds": {"C to 1 Ru": 6}}, "known_errors": ["Against 9 binding energies of H, O and small molecules on Ru, Rh and Ir, derived from measurements, the mean absolute error was 0.33 eV (29% of the mean size) in rev-vdW-DF2, 0.49 (43%) in r²SCAN+rVV10, 0.33 (29%) in optB88-vdW and 0.29 (25%) in RPBE. In rev-vdW-DF2, all of them were too strong. RPBE's error is mostly that of NH₃ and two alkanes, which it binds too weakly or not at all. In rev-vdW-DF2, 7 differences between them of over 0.2 eV (0.61 on average) were 25% off, and 100% had the right sign. So rev-vdW-DF2 missed our pass mark (0.2 eV and 25%, with differences under 50% off and 85% right in sign). Trends between faces are barely tested. No measured case had a halogen, a precursor or a large ligand, or was on Mo or a compound.", "In all 26 whole reactions that were checked against tabulated enthalpies (of metal halides, carbonyls and RuO₄), all four methods put the way from the gaseous precursor to the film too far uphill, by a mean 1.6 to 1.9 eV a molecule (47% to 57% of the mean size). Their spread doesn't show this error, and how it's shared among the steps is unknown.", "That check is of clean faces. Among spectators only two values were checked, water's binding among O on Ru and CO's barrier to burning among O on Rh (with 0.44 of a layer, against the measured 0.5), and the mean absolute error was 0.18 eV (20% of the mean size) in rev-vdW-DF2, 0.33 (37%) in r²SCAN+rVV10, 0.18 (21%) in optB88-vdW and 0.27 (30%) in RPBE. These are too few for a pass.", "A lower arrangement may exist. A fragment that is no step's reactant has seldom had such a start.", "Of 161 random states and tops on covered faces, a search twice as long from another seed found one lower by over 0.1 eV for 29 (18%), by 1.12 eV at most, and only a higher one for 25. It found one for 1 of the 2 that had none.", "In 14 random cases with no spin in the narrower cells, VASP's r²SCAN+rVV10 gave the saddles' heights over their two ends within 0.008 eV of this program's on average (1.0% of their mean size), and 0.04 eV at worst."], "search": "The learned potential PET-MAD relaxed 56 starts, and then 32 changes to the lowest. The starts brought the free molecule down onto the layer or into a hole in it, or took its poses from the clean face, so a lower form may lie behind a barrier. Another learned potential relaxed the lowest again. DFT relaxed 4 of the proposed structures.", "reaction": "Ru(chd)(CO)3(g) → Ru(chd)(CO)3*", "its_energy_eV": {"covered": {"rev-vdW-DF2": -3.77, "r²SCAN+rVV10": -4.43, "optB88-vdW": -3.54, "RPBE": -0.81, "range": "3.62 eV, 115% of their mean size (0.89 eV without RPBE)", "signs": "agree"}, "clean": {"rev-vdW-DF2": -3.74, "r²SCAN+rVV10": -4.39, "optB88-vdW": -3.45, "RPBE": -1.2}}, "rise_from_the_clean_face_eV": {"rev-vdW-DF2": -0.04, "r²SCAN+rVV10": -0.04, "optB88-vdW": -0.09, "RPBE": 0.39, "range": "0.48 eV, 343% of their mean size (0.05 eV without RPBE)", "signs": "differ, but only by RPBE's"}, "entrance": "PET-MAD pressed the molecule through the layer onto the slab and lifted it off in several ways, and DFT relaxed only the highest point of the lowest one or two, with the height of its centre held and springs that keep its bonds from stretching far, which can raise it. A point whose layer then moved by over 0.8 Å is passed over, so the easiest way in may be lower. It lay 5.4 Å from the slab, and at -0.18 eV against the free molecule in rev-vdW-DF2. So no clear barrier over the gas was seen, but the potential may hide one further in.", "in_rev-vdW-DF2": {"bonded": "Ru to 3 Ru; C to 3 Ru (×3); O to 1 Ru (×3)", "bonded_on_the_clean_face": "Ru to 3 Ru; C to 3 Ru (×3); O to 1 Ru (×3)", "bonds_to_the_slab_Å": {"Ru1–Ru(s)": [2.76, 2.79, 2.79], "C16–Ru(s)": [2.18, 2.21, 2.45], "O17–Ru(s)": [2.15], "C18–Ru(s)": [2.16, 2.17, 2.29], "O19–Ru(s)": [2.14], "C20–Ru(s)": [2.13, 2.18, 2.31], "O21–Ru(s)": [2.14]}, "own_bonds_Å": {"Ru1–C2": 2.19, "Ru1–C4": 2.19, "C2–C4": 1.43, "Ru1–C6": 2.27, "C4–C6": 1.43, "C6–C8": 1.51, "C8–C11": 1.54, "Ru1–C14": 2.27, "C2–C14": 1.43, "C11–C14": 1.51, "Ru1–C16": 1.96, "C16–O17": 1.24, "Ru1–C18": 2.0, "C18–O19": 1.26, "Ru1–C20": 2.0, "C20–O21": 1.26}, "bader_charge_e": -1.23, "bader_charges_e": {"Ru1": 0.72, "C2": -0.09, "C4": -0.09, "C6": -0.1, "C8": 0.06, "C11": 0.06, "C14": -0.1, "C16": 0.42, "O17": -1.06, "C18": 0.35, "O19": -1.05, "C20": 0.35, "O21": -1.05}, "work_function_eV": {"the_layer_alone": 5.92, "with_it": 5.14}, "wavenumbers_cm-1": "66 75 83 104 107 120 143 155 163 185 257 288 295 304 313 332 358 371 384 393 418 426 440 513 522 536 548 613 615 778 823 836 859 878 926 939 984 1000 1003 1063 1111 1129 1170 1213 1256 1305 1330 1386 1393 1398 1412 1418 1443 1446 1468 2911 2924 2983 3014 3051 3057 3089 3101", "to_the_nearest_spectators_Å": ["O17–C(l) 2.93", "O19–C(l) 2.97", "O21–C(l) 2.99"], "structure_Å": "Ru1 0.00 0.00 2.31; C2 -0.34 0.95 4.26; H3 -0.95 1.87 4.26; C4 -0.95 -0.34 4.26; H5 -2.03 -0.46 4.26; C6 -0.04 -1.42 4.08; H7 -0.48 -2.40 3.85; C8 1.29 -1.44 4.78; H9 1.12 -1.76 5.82; H10 1.95 -2.19 4.33; C11 1.96 -0.05 4.74; H12 2.92 -0.10 4.22; H13 2.18 0.32 5.76; C14 1.07 0.96 4.06; H15 1.52 1.93 3.82; C16 1.65 -0.77 1.58; O17 2.64 -1.38 2.01; C18 -1.53 -0.98 1.49; O19 -2.51 -1.59 1.98; C20 -0.13 1.82 1.49; O21 -0.08 2.97 1.99; Ru(s) -0.05 -1.60 0.03; Ru(s) -1.44 0.81 0.06; Ru(s) 1.37 0.80 0.05; Ru(s) 2.72 -1.60 -0.13; Ru(s) -2.81 -1.60 -0.14; Ru(s) -0.04 3.20 -0.13; C(l) 5.57 -1.55 1.86; C(l) -4.20 -4.04 1.87; C(l) -1.48 5.61 1.86"}, "run_times": ["a search for a fragment's layers with the learned potential PET-MAD (162 atoms): 6,387 s on 16 vCPUs (Intel Xeon).", "anneals by molecular dynamics, and relaxations with a learned potential, and not DFT (112 atoms): 91 s on one shared H100.", "relaxations with a learned potential, and not DFT, 2 runs (112 to 133 atoms): 1 s each on one shared H100.", "rev-vdW-DF2 relaxation of a slab in our DFT code, 8 runs (112 to 133 atoms): 231 to 1,280 s each on 16 vCPUs (AMD EPYC, Intel Xeon).", "rev-vdW-DF2 single point on a slab in our DFT code, with a search for lower electronic states, 5 runs (112 to 133 atoms): 95 to 1,118 s each on 16 vCPUs (AMD EPYC, Intel Xeon).", "a search for a fragment's poses with the learned potential PET-MAD (121 atoms): 662 s on 16 vCPUs (AMD EPYC).", "a search for a fragment's poses among spectators with the learned potential PET-MAD (133 atoms): 1,879 s on 16 vCPUs (Intel Xeon).", "r²SCAN+rVV10 single point on a slab in our DFT code, with a search for lower electronic states, 4 runs (112 to 133 atoms): 427 to 680 s each on 16 vCPUs (AMD EPYC, Intel Xeon).", "optB88-vdW single point on a slab in our DFT code, with a search for lower electronic states, 4 runs (112 to 133 atoms): 123 to 497 s each on 16 vCPUs (AMD EPYC, Intel Xeon).", "RPBE single point on a slab in our DFT code, with a search for lower electronic states, 4 runs (112 to 133 atoms): 131 to 239 s each on 16 vCPUs (AMD EPYC, Intel Xeon).", "rev-vdW-DF2 force constants of an adsorbate by finite differences in our DFT code, 4 runs (133 atoms): 1,180 to 1,968 s each on 16 vCPUs (AMD EPYC, Intel Xeon).", "rev-vdW-DF2 relaxation with a molecule's height held in our DFT code, with the learned potential PET-MAD choosing the steps, 2 runs (133 atoms): 1,435 to 2,392 s each on 16 vCPUs (Intel Xeon).", "a run of our DFT code that needed more memory, 2 runs (112 to 133 atoms): 444 to 833 s each on 16 vCPUs (AMD EPYC, Intel Xeon).", "rev-vdW-DF2 single point on a slab in our DFT code, with a search for lower electronic states, 2 runs (112 to 133 atoms): 675 to 846 s each on 32 vCPUs (Intel Xeon)."]}